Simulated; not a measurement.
{"formula": "YMnO3", "space_group": "Pnma", "property": "effective masses", "method": {"name": "r²SCAN+U without spin–orbit coupling or phonons, as the bare bands' conductivity masses, averaged over each edge's carriers at 300 K", "program": "The DFT code and BoltzTraP2 26.3.1", "known_error": "We have no test on magnets, whose masses depend strongly on the functional and the U."}, "notes": ["A carrier's mass is the harmonic mean over directions.", "The distance to the next band is the least at one k-point, among the states within 0.1 eV of the edge.", "A density-of-states mass is that of one band with both spins which would hold as many carriers.", "The moments are held in their order, which a real crystal may have lost at 300 K. Another order, even of nearly the same energy, can halve or double a heavy mass.", "These masses can depend strongly on the U, and with the same U two codes differed by a quarter in one of our tests. Real carriers in such a crystal may hop as small polarons, which are left out.", "Coordinates of k are in the reciprocal axes of the conventional cell.", "The remaining notes are on the crystal's structure and ground state.", "A real form can lie above another if it is made at high pressure or temperature. DFT can also misrank two forms, as r²SCAN puts rutile above anatase, and hcp Co above bcc.", "In our tests on oxides, the gap in r²SCAN with a U missed measured ones by 0.5 eV on average, and was about as often too wide as too narrow.", "r²SCAN+U can choose the wrong magnetic order, or give one to a crystal that really has none."], "caution": "Some of these results are doubtful; see the notes after them.", "values": {"electron_mass_mₑ": 1.5, "electron_masses_by_direction_mₑ": {"along b": 0.7, "along a": 3.7, "along c": 4.1}, "electron_density_of_states_mass_mₑ": 2.1, "effective_density_of_conduction_states_at_300_K_per_cm3": 7.7e+19, "conduction_bottom_at": "near k = (0, 0, 0.21)", "distance_to_the_next_conduction_band_of_its_spin_eV": 0.44, "distance_to_the_conduction_bottom_of_the_other_spin_eV": 1.92, "hole_mass_mₑ": 2.6, "hole_masses_by_direction_mₑ": {"along b": 1.9, "along a": 2.6, "along c": 4.4}, "hole_density_of_states_mass_mₑ": 2.8, "effective_density_of_valence_states_at_300_K_per_cm3": 1.2e+20, "valence_top_at": "near k = (0, 0, 0.21)", "distance_to_the_next_valence_band_of_its_spin_eV": 0.54, "distance_to_the_valence_top_of_the_other_spin_eV": 1.7}, "structure": {"cell": {"a": 5.834, "b": 7.388, "c": 5.278}, "sites": [["Y", "4c", 0.0831, 0.25, 0.4821], ["Mn", "4a", 0, 0, 0], ["O", "4c", 0.4603, 0.25, 0.6146], ["O", "8d", 0.1731, 0.5545, 0.7018]], "relaxed_in": "r²SCAN+U (U = 1.7 eV on Mn)", "starting_structure": "a calculated one from the Materials Project"}, "ground_state": {"method": "r²SCAN+U", "program": "dft", "energy_above_hull_meV_per_atom": 7, "magnetic_order": "ferromagnetic"}, "notes_on_the_results": {"notes": ["The gap of these bands, 0.54 eV, is well under HSE06's, 1.92, but HSE06 can overstate the gaps of such compounds, so either may be the nearer.", "The real crystal may be a metal, without these band edges.", "The remaining notes are on the crystal's structure and ground state.", "The crystal lies 7 meV per atom above another structure of this formula, a measured one (COD 2011820) in space group P6_3cm."]}, "run_times": {"this_property": ["r²SCAN+U single point with band energies, 7 runs (20 atoms, 192 k-points, spin-polarised): from 24 s (bands at 2 k-points) to 2.0 min (bands at 264 k-points) on 16 vCPUs, summing to 6.5 min.", "BoltzTraP2, band interpolation and Boltzmann transport (20 atoms, 4 bands, 570 irreducible k-points): 20 s on 4 vCPUs (AMD EPYC).", "Together these used 1.7 vCPU-hours."]}}